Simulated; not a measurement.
{"series": "HfO2 with 2 X on cation sites and 2 Ta on cation sites, in a cell of 32 formula units, as a (001) film at -2% strain", "what_changes": "the element X", "about": "These values are gathered from the members' own records, and the series may have further members that aren't given here. A pair of members is compared in the methods that have both. The methods disagree on it if two put it in opposite orders, each by more than any stated margin, and it's otherwise too close to tell if one is within that margin. Signs are counted likewise. A percentage is null where the mean size is within the margin. Agreement between methods doesn't show that they're right.", "quantities": [{"quantity": "the monoclinic (P2₁/c) phase's energy over that of the polar phase in the film's named orientation, in meV per formula unit", "methods_and_checks": ["DFT, from structures that the learned potential PET-MAD proposed. Each semilocal functional has its own relaxations, and any other method is a single point on those of r²SCAN+rVV10. A film is a bulk cell, strained from its own composition's stress-free polar phase. This phase takes its lowest orientation on that plane in r²SCAN+rVV10, while the polar one that it's set against isn't turned. The other methods mostly keep that orientation, which needn't be their lowest. The nearest checks against measurements follow, for r²SCAN+rVV10. The tetragonal phase's energy over the monoclinic's at 0 K, against the heats of that change in hot HfO2 and ZrO2: 28% too high on 2 values (mark 30%); the change is 98% off. This missed our marks. Whether the dopants with which one lab found a high remanent polarisation (Y, La, Sr, Ba, Nd, Sm and Er) favour polar over monoclinic HfO2, at 6.25%, more than those with a low one (Al, Ga, In, Mg, Co and Ni): 42 of 42 pairs go the right way. This met our marks. The order within either group wasn't tested. Which way HfO2's phases move with more Y, Sr, Ba, Mg or Ce, against experiment: 5 of 6 go the right way. This met our marks. The wrong one is Mg's."], "members": [{"member": "Y", "r²SCAN+rVV10": -28.2, "r²SCAN": -44.3, "PBEsol": -43.7, "LDA": -32.0, "HSE06": -48.7}, {"member": "La", "r²SCAN+rVV10": -13.0, "r²SCAN": -30.9, "PBEsol": -28.9, "LDA": -15.0, "HSE06": -36.9}, {"member": "Al", "r²SCAN+rVV10": -39.9, "r²SCAN": -53.0, "PBEsol": -54.8, "LDA": -46.3, "HSE06": -60.1}], "agreement": {"margin": 2.0, "all methods": {"on_each_member's_sign": {"agree": 3, "disagree": 0}, "on_each_pair's_order": {"agree": 3, "disagree": 0}}, "r²SCAN against r²SCAN+rVV10": {"on_each_member's_sign": {"agree": 3, "disagree": 0}, "on_each_pair's_order": {"agree": 3, "disagree": 0}, "mean_difference": -15.7, "mean_absolute_difference_as_percent_of_the_mean_size": 58.1, "mean_absolute_difference_in_changes_between_members_as_percent_of_their_mean_size": 17.8}, "PBEsol against r²SCAN+rVV10": {"on_each_member's_sign": {"agree": 3, "disagree": 0}, "on_each_pair's_order": {"agree": 3, "disagree": 0}, "mean_difference": -15.4, "mean_absolute_difference_as_percent_of_the_mean_size": 57.1, "mean_absolute_difference_in_changes_between_members_as_percent_of_their_mean_size": 3.7}, "LDA against r²SCAN+rVV10": {"on_each_member's_sign": {"agree": 3, "disagree": 0}, "on_each_pair's_order": {"agree": 3, "disagree": 0}, "mean_difference": -4.07, "mean_absolute_difference_as_percent_of_the_mean_size": 15.0, "mean_absolute_difference_in_changes_between_members_as_percent_of_their_mean_size": 16.4}, "HSE06 against r²SCAN+rVV10": {"on_each_member's_sign": {"agree": 3, "disagree": 0}, "on_each_pair's_order": {"agree": 3, "disagree": 0}, "mean_difference": -21.5, "mean_absolute_difference_as_percent_of_the_mean_size": 79.7, "mean_absolute_difference_in_changes_between_members_as_percent_of_their_mean_size": 13.8}}}, {"quantity": "the tetragonal (P4₂/nmc) phase's energy over that of the polar phase in the film's named orientation, in meV per formula unit", "methods_and_checks": ["DFT, from structures that the learned potential PET-MAD proposed. Each semilocal functional has its own relaxations, and any other method is a single point on those of r²SCAN+rVV10. A film is a bulk cell, strained from its own composition's stress-free polar phase. This phase takes its lowest orientation on that plane in r²SCAN+rVV10, while the polar one that it's set against isn't turned. The other methods mostly keep that orientation, which needn't be their lowest. The nearest checks against measurements follow, for r²SCAN+rVV10. The tetragonal phase's energy over the monoclinic's at 0 K, against the heats of that change in hot HfO2 and ZrO2: 28% too high on 2 values (mark 30%); the change is 98% off. This missed our marks. Whether the dopants with which one lab found a high remanent polarisation (Y, La, Sr, Ba, Nd, Sm and Er) favour polar over monoclinic HfO2, at 6.25%, more than those with a low one (Al, Ga, In, Mg, Co and Ni): 42 of 42 pairs go the right way. This met our marks. The order within either group wasn't tested. Which way HfO2's phases move with more Y, Sr, Ba, Mg or Ce, against experiment: 5 of 6 go the right way. This met our marks. The wrong one is Mg's."], "members": [{"member": "Y", "note": "Its own record lists a doubt. The cell that is listed as tetragonal is so only on average. It has distorted with the cell's own period, and only 36% of the Hf and Zr that could have eight bonds keep them. An undistorted tetragonal phase would lie higher.", "r²SCAN+rVV10": 41.2, "r²SCAN": 35.7, "PBEsol": 36.6, "LDA": 39.1, "HSE06": 25.3}, {"member": "La", "note": "Its own record lists a doubt. The cell that is listed as tetragonal is so only on average. It has distorted with the cell's own period, and only 32% of the Hf and Zr that could have eight bonds keep them. An undistorted tetragonal phase would lie higher.", "r²SCAN+rVV10": 23.9, "r²SCAN": 15.8, "PBEsol": 19.1, "LDA": 22.9, "HSE06": 7.3}, {"member": "Al", "note": "Its own record lists a doubt. The cell that is listed as tetragonal is so only on average. It has distorted with the cell's own period, and only 29% of the Hf and Zr that could have eight bonds keep them. An undistorted tetragonal phase would lie higher.", "r²SCAN+rVV10": 22.5, "r²SCAN": 18.2, "PBEsol": 17.0, "LDA": 17.9, "HSE06": 5.4}], "agreement": {"margin": 2.0, "all methods": {"on_each_member's_sign": {"agree": 3, "disagree": 0}, "on_each_pair's_order": {"agree": 2, "disagree": 1}}, "r²SCAN against r²SCAN+rVV10": {"on_each_member's_sign": {"agree": 3, "disagree": 0}, "on_each_pair's_order": {"agree": 2, "disagree": 0, "too_close_to_tell": 1}, "mean_difference": -5.97, "mean_absolute_difference_as_percent_of_the_mean_size": 20.4, "mean_absolute_difference_in_changes_between_members_as_percent_of_their_mean_size": 20.3}, "PBEsol against r²SCAN+rVV10": {"on_each_member's_sign": {"agree": 3, "disagree": 0}, "on_each_pair's_order": {"agree": 2, "disagree": 0, "too_close_to_tell": 1}, "mean_difference": -4.97, "mean_absolute_difference_as_percent_of_the_mean_size": 17.0, "mean_absolute_difference_in_changes_between_members_as_percent_of_their_mean_size": 4.8}, "LDA against r²SCAN+rVV10": {"on_each_member's_sign": {"agree": 3, "disagree": 0}, "on_each_pair's_order": {"agree": 2, "disagree": 0, "too_close_to_tell": 1}, "mean_difference": -2.57, "mean_absolute_difference_as_percent_of_the_mean_size": 8.8, "mean_absolute_difference_in_changes_between_members_as_percent_of_their_mean_size": 19.3}, "HSE06 against r²SCAN+rVV10": {"on_each_member's_sign": {"agree": 3, "disagree": 0}, "on_each_pair's_order": {"agree": 2, "disagree": 0, "too_close_to_tell": 1}, "mean_difference": -16.5, "mean_absolute_difference_as_percent_of_the_mean_size": 56.6, "mean_absolute_difference_in_changes_between_members_as_percent_of_their_mean_size": 6.4}}}, {"quantity": "the best-oriented polar phase's energy over that of the polar phase in the film's named orientation, in meV per formula unit", "methods_and_checks": ["DFT, from structures that the learned potential PET-MAD proposed. Each semilocal functional has its own relaxations, and any other method is a single point on those of r²SCAN+rVV10. A film is a bulk cell, strained from its own composition's stress-free polar phase. This phase takes its lowest orientation on that plane in r²SCAN+rVV10, while the polar one that it's set against isn't turned. The other methods mostly keep that orientation, which needn't be their lowest. The nearest checks against measurements follow, for r²SCAN+rVV10. The tetragonal phase's energy over the monoclinic's at 0 K, against the heats of that change in hot HfO2 and ZrO2: 28% too high on 2 values (mark 30%); the change is 98% off. This missed our marks. Whether the dopants with which one lab found a high remanent polarisation (Y, La, Sr, Ba, Nd, Sm and Er) favour polar over monoclinic HfO2, at 6.25%, more than those with a low one (Al, Ga, In, Mg, Co and Ni): 42 of 42 pairs go the right way. This met our marks. The order within either group wasn't tested. Which way HfO2's phases move with more Y, Sr, Ba, Mg or Ce, against experiment: 5 of 6 go the right way. This met our marks. The wrong one is Mg's."], "members": [{"member": "Y", "r²SCAN+rVV10": -23.7, "r²SCAN": -22.2, "PBEsol": -22.7, "LDA": -24.2, "HSE06": -32.9}, {"member": "La", "r²SCAN+rVV10": -23.0, "r²SCAN": -21.2, "PBEsol": -22.0, "LDA": -23.6, "HSE06": -32.0}, {"member": "Al", "r²SCAN+rVV10": -14.0, "r²SCAN": -10.2, "PBEsol": -14.6, "LDA": -17.5, "HSE06": -26.3}], "agreement": {"margin": 2.0, "all methods": {"on_each_member's_sign": {"agree": 3, "disagree": 0}, "on_each_pair's_order": {"agree": 2, "disagree": 0, "too_close_to_tell": 1}}, "r²SCAN against r²SCAN+rVV10": {"on_each_member's_sign": {"agree": 3, "disagree": 0}, "on_each_pair's_order": {"agree": 2, "disagree": 0, "too_close_to_tell": 1}, "mean_difference": 2.37, "mean_absolute_difference_as_percent_of_the_mean_size": 11.7, "mean_absolute_difference_in_changes_between_members_as_percent_of_their_mean_size": 23.7}, "PBEsol against r²SCAN+rVV10": {"on_each_member's_sign": {"agree": 3, "disagree": 0}, "on_each_pair's_order": {"agree": 2, "disagree": 0, "too_close_to_tell": 1}, "mean_difference": 0.467, "mean_absolute_difference_as_percent_of_the_mean_size": 4.3, "mean_absolute_difference_in_changes_between_members_as_percent_of_their_mean_size": 16.5}, "LDA against r²SCAN+rVV10": {"on_each_member's_sign": {"agree": 3, "disagree": 0}, "on_each_pair's_order": {"agree": 2, "disagree": 0, "too_close_to_tell": 1}, "mean_difference": -1.53, "mean_absolute_difference_as_percent_of_the_mean_size": 7.6, "mean_absolute_difference_in_changes_between_members_as_percent_of_their_mean_size": 30.9}, "HSE06 against r²SCAN+rVV10": {"on_each_member's_sign": {"agree": 3, "disagree": 0}, "on_each_pair's_order": {"agree": 2, "disagree": 0, "too_close_to_tell": 1}, "mean_difference": -10.2, "mean_absolute_difference_as_percent_of_the_mean_size": 50.2, "mean_absolute_difference_in_changes_between_members_as_percent_of_their_mean_size": 34.0}}}, {"quantity": "the polar phase's gap, in eV", "methods_and_checks": ["DFT, from structures that the learned potential PET-MAD proposed. Each semilocal functional has its own relaxations, and any other method is a single point on those of r²SCAN+rVV10. A film is a bulk cell, strained from its own composition's stress-free polar phase. The gap counts a defect's level. The nearest checks against measurements follow. The HSE06 gap, against a film of Hf0.5Zr0.5O2: 6% too high on 1 value (mark 10%). This met our marks."], "members": [{"member": "Y", "r²SCAN+rVV10": 4.24, "r²SCAN": 4.24, "PBEsol": 3.72, "LDA": 3.71, "HSE06": 5.39}, {"member": "La", "r²SCAN+rVV10": 4.15, "r²SCAN": 4.16, "PBEsol": 3.65, "LDA": 3.64, "HSE06": 5.31}, {"member": "Al", "r²SCAN+rVV10": 4.24, "r²SCAN": 4.25, "PBEsol": 3.73, "LDA": 3.71, "HSE06": 5.4}], "agreement": {"margin": 0.03, "all methods": {"on_each_member's_sign": {"agree": 3, "disagree": 0}, "on_each_pair's_order": {"agree": 2, "disagree": 0, "too_close_to_tell": 1}}, "r²SCAN against r²SCAN+rVV10": {"on_each_member's_sign": {"agree": 3, "disagree": 0}, "on_each_pair's_order": {"agree": 2, "disagree": 0, "too_close_to_tell": 1}, "mean_difference": 0.00667, "mean_absolute_difference_as_percent_of_the_mean_size": 0.2, "mean_absolute_difference_in_changes_between_members_as_percent_of_their_mean_size": 11.1}, "PBEsol against r²SCAN+rVV10": {"on_each_member's_sign": {"agree": 3, "disagree": 0}, "on_each_pair's_order": {"agree": 2, "disagree": 0, "too_close_to_tell": 1}, "mean_difference": -0.51, "mean_absolute_difference_as_percent_of_the_mean_size": 12.1, "mean_absolute_difference_in_changes_between_members_as_percent_of_their_mean_size": 22.2}, "LDA against r²SCAN+rVV10": {"on_each_member's_sign": {"agree": 3, "disagree": 0}, "on_each_pair's_order": {"agree": 2, "disagree": 0, "too_close_to_tell": 1}, "mean_difference": -0.523, "mean_absolute_difference_as_percent_of_the_mean_size": 12.4, "mean_absolute_difference_in_changes_between_members_as_percent_of_their_mean_size": 22.2}, "HSE06 against r²SCAN+rVV10": {"on_each_member's_sign": {"agree": 3, "disagree": 0}, "on_each_pair's_order": {"agree": 2, "disagree": 0, "too_close_to_tell": 1}, "mean_difference": 1.16, "mean_absolute_difference_as_percent_of_the_mean_size": 27.5, "mean_absolute_difference_in_changes_between_members_as_percent_of_their_mean_size": 11.1}}}, {"quantity": "the barrier to uniform reversal by the tetragonal structure, in meV per formula unit", "methods_and_checks": ["DFT, from structures that the learned potential PET-MAD proposed. Each semilocal functional has its own relaxations, and any other method is a single point on those of r²SCAN+rVV10. A film is a bulk cell, strained from its own composition's stress-free polar phase. A barrier is its top over the starting state, so it leaves out the larger climb from any lower structure on the way. Barriers have no measured values. The nearest checks against measurements follow, for r²SCAN+rVV10. The steepest slope of a uniform reversal's energy against its polarisation, on the route where it's least, against the coercive fields along c of (111) HfO2 films with Ce, Y or Zr: 7.7 times as large on 5 values (mark 50%). This missed our marks. Films switch by nuclei and moving walls."], "members": [{"member": "Y", "r²SCAN+rVV10": 75.2, "r²SCAN": 91.7, "PBEsol": 87.8, "LDA": 63.7, "HSE06": 68.0}, {"member": "La", "r²SCAN+rVV10": 66.3, "r²SCAN": 66.2, "PBEsol": 58.6, "LDA": 54.3, "HSE06": 59.9}, {"member": "Al", "r²SCAN+rVV10": 75.8, "r²SCAN": 71.4, "PBEsol": 79.3, "LDA": 84.6, "HSE06": 69.3}], "agreement": {"margin": 2.0, "all methods": {"on_each_member's_sign": {"agree": 3, "disagree": 0}, "on_each_pair's_order": {"agree": 2, "disagree": 1}}, "r²SCAN against r²SCAN+rVV10": {"on_each_member's_sign": {"agree": 3, "disagree": 0}, "on_each_pair's_order": {"agree": 2, "disagree": 0, "too_close_to_tell": 1}, "mean_difference": 4.0, "mean_absolute_difference_as_percent_of_the_mean_size": 9.7, "mean_absolute_difference_in_changes_between_members_as_percent_of_their_mean_size": 220.0}, "PBEsol against r²SCAN+rVV10": {"on_each_member's_sign": {"agree": 3, "disagree": 0}, "on_each_pair's_order": {"agree": 2, "disagree": 0, "too_close_to_tell": 1}, "mean_difference": 2.8, "mean_absolute_difference_as_percent_of_the_mean_size": 11.0, "mean_absolute_difference_in_changes_between_members_as_percent_of_their_mean_size": 213.7}, "LDA against r²SCAN+rVV10": {"on_each_member's_sign": {"agree": 3, "disagree": 0}, "on_each_pair's_order": {"agree": 2, "disagree": 0, "too_close_to_tell": 1}, "mean_difference": -4.9, "mean_absolute_difference_as_percent_of_the_mean_size": 14.9, "mean_absolute_difference_in_changes_between_members_as_percent_of_their_mean_size": 218.9}, "HSE06 against r²SCAN+rVV10": {"on_each_member's_sign": {"agree": 3, "disagree": 0}, "on_each_pair's_order": {"agree": 2, "disagree": 0, "too_close_to_tell": 1}, "mean_difference": -6.7, "mean_absolute_difference_as_percent_of_the_mean_size": 9.2, "mean_absolute_difference_in_changes_between_members_as_percent_of_their_mean_size": 8.4}}}, {"quantity": "the barrier to uniform reversal across the cation planes, in meV per formula unit", "methods_and_checks": ["DFT, from structures that the learned potential PET-MAD proposed. Each semilocal functional has its own relaxations, and any other method is a single point on those of r²SCAN+rVV10. A film is a bulk cell, strained from its own composition's stress-free polar phase. A barrier is its top over the starting state, so it leaves out the larger climb from any lower structure on the way. Barriers have no measured values. The nearest checks against measurements follow, for r²SCAN+rVV10. The steepest slope of a uniform reversal's energy against its polarisation, on the route where it's least, against the coercive fields along c of (111) HfO2 films with Ce, Y or Zr: 7.7 times as large on 5 values (mark 50%). This missed our marks. Films switch by nuclei and moving walls."], "members": [{"member": "Y", "r²SCAN+rVV10": 141.4, "r²SCAN": 152.7, "PBEsol": 140.8, "LDA": 139.4, "HSE06": 161.5}, {"member": "La", "r²SCAN+rVV10": 135.3, "r²SCAN": 143.9, "PBEsol": 135.3, "LDA": 136.1, "HSE06": 155.5}, {"member": "Al", "r²SCAN+rVV10": 142.1, "r²SCAN": 153.6, "PBEsol": 140.9, "LDA": 139.2, "HSE06": 163.6}], "agreement": {"margin": 2.0, "all methods": {"on_each_member's_sign": {"agree": 3, "disagree": 0}, "on_each_pair's_order": {"agree": 2, "disagree": 0, "too_close_to_tell": 1}}, "r²SCAN against r²SCAN+rVV10": {"on_each_member's_sign": {"agree": 3, "disagree": 0}, "on_each_pair's_order": {"agree": 2, "disagree": 0, "too_close_to_tell": 1}, "mean_difference": 10.5, "mean_absolute_difference_as_percent_of_the_mean_size": 7.5, "mean_absolute_difference_in_changes_between_members_as_percent_of_their_mean_size": 42.6}, "PBEsol against r²SCAN+rVV10": {"on_each_member's_sign": {"agree": 3, "disagree": 0}, "on_each_pair's_order": {"agree": 2, "disagree": 0, "too_close_to_tell": 1}, "mean_difference": -0.6, "mean_absolute_difference_as_percent_of_the_mean_size": 0.4, "mean_absolute_difference_in_changes_between_members_as_percent_of_their_mean_size": 17.6}, "LDA against r²SCAN+rVV10": {"on_each_member's_sign": {"agree": 3, "disagree": 0}, "on_each_pair's_order": {"agree": 2, "disagree": 0, "too_close_to_tell": 1}, "mean_difference": -1.37, "mean_absolute_difference_as_percent_of_the_mean_size": 1.4, "mean_absolute_difference_in_changes_between_members_as_percent_of_their_mean_size": 54.4}, "HSE06 against r²SCAN+rVV10": {"on_each_member's_sign": {"agree": 3, "disagree": 0}, "on_each_pair's_order": {"agree": 2, "disagree": 0, "too_close_to_tell": 1}, "mean_difference": 20.6, "mean_absolute_difference_as_percent_of_the_mean_size": 14.8, "mean_absolute_difference_in_changes_between_members_as_percent_of_their_mean_size": 20.6}}}, {"quantity": "the barrier on the lowest free path found, in meV per formula unit", "methods_and_checks": ["DFT, from structures that the learned potential PET-MAD proposed. Each semilocal functional has its own relaxations, and any other method is a single point on those of r²SCAN+rVV10. A film is a bulk cell, strained from its own composition's stress-free polar phase. A barrier is its top over the starting state, so it leaves out the larger climb from any lower structure on the way. On a free path the rows of atoms needn't reverse in step, so its barrier depends on the cell's size. The main method is r²SCAN+rVV10. The other methods have only the saddle that is highest in the main one. Barriers have no measured values. The nearest checks against measurements follow, for r²SCAN+rVV10. The steepest slope of a uniform reversal's energy against its polarisation, on the route where it's least, against the coercive fields along c of (111) HfO2 films with Ce, Y or Zr: 7.7 times as large on 5 values (mark 50%). This missed our marks. Films switch by nuclei and moving walls."], "members": [{"member": "Y", "note": "Its own record lists a doubt. In PET-MAD the free path passes through a structure 50 meV per formula unit below both polar states. The barrier that is given counts from the start, and the climb out of that structure is larger.", "r²SCAN+rVV10": 33.8, "r²SCAN": 33.4, "PBEsol": 30.9, "LDA": 34.0, "HSE06": 35.7}, {"member": "La", "r²SCAN+rVV10": 33.5, "r²SCAN": 34.2, "PBEsol": 32.4, "LDA": 33.8, "HSE06": 36.3}, {"member": "Al", "note": "Its own record lists a doubt. In PET-MAD the free path passes through a structure 62 meV per formula unit below both polar states. The barrier that is given counts from the start, and the climb out of that structure is larger.", "r²SCAN+rVV10": 37.0, "r²SCAN": 37.6, "PBEsol": 34.7, "LDA": 37.0, "HSE06": 38.9}], "agreement": {"margin": 2.0, "all methods": {"on_each_member's_sign": {"agree": 3, "disagree": 0}, "on_each_pair's_order": {"agree": 2, "disagree": 0, "too_close_to_tell": 1}}, "r²SCAN against r²SCAN+rVV10": {"on_each_member's_sign": {"agree": 3, "disagree": 0}, "on_each_pair's_order": {"agree": 2, "disagree": 0, "too_close_to_tell": 1}, "mean_difference": 0.3, "mean_absolute_difference_as_percent_of_the_mean_size": 1.6, "mean_absolute_difference_in_changes_between_members_as_percent_of_their_mean_size": 31.4}, "PBEsol against r²SCAN+rVV10": {"on_each_member's_sign": {"agree": 3, "disagree": 0}, "on_each_pair's_order": {"agree": 2, "disagree": 0, "too_close_to_tell": 1}, "mean_difference": -2.1, "mean_absolute_difference_as_percent_of_the_mean_size": 6.0, "mean_absolute_difference_in_changes_between_members_as_percent_of_their_mean_size": 51.4}, "LDA against r²SCAN+rVV10": {"on_each_member's_sign": {"agree": 3, "disagree": 0}, "on_each_pair's_order": {"agree": 2, "disagree": 0, "too_close_to_tell": 1}, "mean_difference": 0.167, "mean_absolute_difference_as_percent_of_the_mean_size": 0.5, "mean_absolute_difference_in_changes_between_members_as_percent_of_their_mean_size": 8.6}, "HSE06 against r²SCAN+rVV10": {"on_each_member's_sign": {"agree": 3, "disagree": 0}, "on_each_pair's_order": {"agree": 2, "disagree": 0, "too_close_to_tell": 1}, "mean_difference": 2.2, "mean_absolute_difference_as_percent_of_the_mean_size": 6.3, "mean_absolute_difference_in_changes_between_members_as_percent_of_their_mean_size": 25.7}}}, {"quantity": "the polarisation that reverses by the tetragonal structure, in μC/cm²", "methods_and_checks": ["DFT, from structures that the learned potential PET-MAD proposed. Each semilocal functional has its own relaxations, and any other method is a single point on those of r²SCAN+rVV10. A film is a bulk cell, strained from its own composition's stress-free polar phase. The nearest checks against measurements follow, for r²SCAN+rVV10. The polarisation by the tetragonal route, against spontaneous ones inferred from Y-doped HfO2 films: 12% off on 3 values (mark 20%). This met our marks. That polarisation, against √3 times the remanent one of (111) HfO2 films with Ce, Y or Zr: 2.1 times as large on 5 values (mark 20%); the changes are 46% off; 2 of 2 go the right way. This missed our marks. A remanent value counts only the part of a film that is polar and switches."], "members": [{"member": "Y", "r²SCAN+rVV10": 59.6, "r²SCAN": 57.9, "PBEsol": 59.6, "LDA": 61.4}, {"member": "La", "r²SCAN+rVV10": 57.6, "r²SCAN": 55.9, "PBEsol": 57.4, "LDA": 59.1}, {"member": "Al", "r²SCAN+rVV10": 56.8, "r²SCAN": 54.8, "PBEsol": 57.0, "LDA": 59.2}], "agreement": {"margin": 0.3, "all methods": {"on_each_member's_sign": {"agree": 3, "disagree": 0}, "on_each_pair's_order": {"agree": 2, "disagree": 0, "too_close_to_tell": 1}}, "r²SCAN against r²SCAN+rVV10": {"on_each_member's_sign": {"agree": 3, "disagree": 0}, "on_each_pair's_order": {"agree": 3, "disagree": 0}, "mean_difference": -1.8, "mean_absolute_difference_as_percent_of_the_mean_size": 3.1, "mean_absolute_difference_in_changes_between_members_as_percent_of_their_mean_size": 10.7}, "PBEsol against r²SCAN+rVV10": {"on_each_member's_sign": {"agree": 3, "disagree": 0}, "on_each_pair's_order": {"agree": 3, "disagree": 0}, "mean_difference": 0.0, "mean_absolute_difference_as_percent_of_the_mean_size": 0.2, "mean_absolute_difference_in_changes_between_members_as_percent_of_their_mean_size": 14.3}, "LDA against r²SCAN+rVV10": {"on_each_member's_sign": {"agree": 3, "disagree": 0}, "on_each_pair's_order": {"agree": 2, "disagree": 0, "too_close_to_tell": 1}, "mean_difference": 1.9, "mean_absolute_difference_as_percent_of_the_mean_size": 3.3, "mean_absolute_difference_in_changes_between_members_as_percent_of_their_mean_size": 32.1}}}, {"quantity": "the polarisation that reverses across the cation planes, in μC/cm²", "methods_and_checks": ["DFT, from structures that the learned potential PET-MAD proposed. Each semilocal functional has its own relaxations, and any other method is a single point on those of r²SCAN+rVV10. A film is a bulk cell, strained from its own composition's stress-free polar phase. The nearest checks against measurements follow, for r²SCAN+rVV10. The polarisation by the tetragonal route, against spontaneous ones inferred from Y-doped HfO2 films: 12% off on 3 values (mark 20%). This met our marks. That polarisation, against √3 times the remanent one of (111) HfO2 films with Ce, Y or Zr: 2.1 times as large on 5 values (mark 20%); the changes are 46% off; 2 of 2 go the right way. This missed our marks. A remanent value counts only the part of a film that is polar and switches."], "members": [{"member": "Y", "r²SCAN+rVV10": 66.9, "r²SCAN": 67.9, "PBEsol": 66.9, "LDA": 67.4}, {"member": "La", "r²SCAN+rVV10": 67.6, "r²SCAN": 68.6, "PBEsol": 68.0, "LDA": 68.6}, {"member": "Al", "r²SCAN+rVV10": 71.3, "r²SCAN": 72.5, "PBEsol": 71.1, "LDA": 71.2}], "agreement": {"margin": 0.3, "all methods": {"on_each_member's_sign": {"agree": 3, "disagree": 0}, "on_each_pair's_order": {"agree": 3, "disagree": 0}}, "r²SCAN against r²SCAN+rVV10": {"on_each_member's_sign": {"agree": 3, "disagree": 0}, "on_each_pair's_order": {"agree": 3, "disagree": 0}, "mean_difference": 1.07, "mean_absolute_difference_as_percent_of_the_mean_size": 1.6, "mean_absolute_difference_in_changes_between_members_as_percent_of_their_mean_size": 4.5}, "PBEsol against r²SCAN+rVV10": {"on_each_member's_sign": {"agree": 3, "disagree": 0}, "on_each_pair's_order": {"agree": 3, "disagree": 0}, "mean_difference": 0.0667, "mean_absolute_difference_as_percent_of_the_mean_size": 0.3, "mean_absolute_difference_in_changes_between_members_as_percent_of_their_mean_size": 13.6}, "LDA against r²SCAN+rVV10": {"on_each_member's_sign": {"agree": 3, "disagree": 0}, "on_each_pair's_order": {"agree": 3, "disagree": 0}, "mean_difference": 0.467, "mean_absolute_difference_as_percent_of_the_mean_size": 0.8, "mean_absolute_difference_in_changes_between_members_as_percent_of_their_mean_size": 25.0}}}]}